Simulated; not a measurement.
{"formula": "KLaMgS3", "space_group": "Pnma", "property": "refractive index and optical absorption", "method": {"name": "r²SCAN+rVV10 by independent particles, moved to HSE06's gap, without excitons, local fields, phonons or spin–orbit coupling", "program": "dft", "known_error": "In our tests on 54 crystals with direct gaps over 1.2 eV, it missed the refractive index measured below the gap by 3% on average, while Abbe numbers were about a quarter too high, and absorption near the edge was often only half the measured."}, "notes": ["r²SCAN+rVV10 misplaces the f levels of La, so the transitions from or to them are unreliable.", "The onsets share the error of HSE06's gap. In our tests on 150 semiconductors to which it gave 1 to 4 eV, HSE06 missed the measured gap by 0.3 eV on average, and was up to about 1 eV too narrow in ionic ones.", "The remaining notes are on the crystal's structure and ground state.", "The gap in r²SCAN+rVV10 is typically 20 to 30% too narrow, by our tests."], "values": {"refractive_index_at_long_wavelengths": 2.16, "electronic_permittivity": 4.67, "refractive_index_at_589_nm": 2.25, "refractive_index_at_589_nm_by_polarisation": {"along a": 2.25, "along b": 2.26, "along c": 2.25}, "birefringence_at_long_wavelengths": 0.009, "birefringence_at_589_nm": 0.005, "abbe_number": 17, "onset_of_direct_absorption_at_1_per_μm_eV": 3.83, "onset_above_band_gap_eV": 0.23, "onset_of_direct_absorption_at_10_per_μm_eV": 4.26, "direct_absorption_at_589_nm_per_μm": 0, "efficiency_of_an_ideal_solar_cell_0.5_μm_thick_by_direct_absorption_percent": 0.2}, "structure": {"cell": {"a": 11.508, "b": 4.305, "c": 12.127}, "sites": [["K", "4c", 0.16, 0.25, 0.0041], ["La", "4c", 0.0185, 0.25, 0.6697], ["Mg", "4c", 0.2431, 0.25, 0.2887], ["S", "4c", 0.1115, 0.25, 0.4428], ["S", "4c", 0.2838, 0.25, 0.6981], ["S", "4c", 0.4478, 0.25, 0.3271]], "relaxed_in": "r²SCAN+rVV10", "starting_structure": "a calculated one from the Open Quantum Materials Database"}, "ground_state": {"method": "r²SCAN+rVV10", "program": "dft", "energy_above_hull_meV_per_atom": 41, "magnetic_order": "none"}, "notes_on_the_results": {"notes": ["Every transition is moved up by 0.61 eV, which makes the least direct gap 3.70 eV, as in HSE06. The band gap in HSE06 is 3.61 eV, and without phonons nothing is absorbed between the two.", "The transition across r²SCAN+rVV10's least direct gap, at Γ, is forbidden or nearly so: its Kane energy 2|p|²/m is under 0.01 eV. The first transition at that point whose mean Kane energy is 1 eV or more lies 0.64 eV higher.", "Some polarisation reaches 1 per μm at 3.80 eV, and at 3.90 eV all of them do, a spread of 0.10 eV. By axis, it is first reached at 3.80 eV along a, 3.90 eV along b and 3.86 eV along c.", "Up to 11 eV, the mean ε₂, smoothed by 0.1 eV, has peaks of 5.2 at 4.9 eV and 8.6 at 7.2 eV."]}, "run_times": {"this_property": ["HSE06 single point with band energies (24 atoms, 24 k-points, bands at 6 k-points): 29 s on 32 vCPUs (Intel Xeon).", "r²SCAN+rVV10 single point with independent-particle optics (24 atoms, 32 k-points, 253 bands, k·p interpolation between the k-points): 4.4 min on 4 vCPUs (Intel Xeon).", "r²SCAN+rVV10 single point with independent-particle optics (24 atoms, 32 k-points, 1 k-point for the optics, 96 empty bands): 2.1 min on 4 vCPUs (Intel Xeon).", "Together these used 42 vCPU-minutes."]}}